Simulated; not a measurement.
{"formula": "AgZn2AlSe4", "space_group": "I-42m", "property": "point defect", "of": {"defect": "Ag on Zn's site"}, "method": {"name": "r²SCAN supercell at one k-point, searched from several starting structures in PBEsol, corrected for its size, and set against HSE06's band edges", "program": "VASP 6.6.1, with our DFT code for the band edges and the permittivity, and pydefect 0.10.1 for the correction"}, "notes": ["Charges from +3 to −3 were calculated, in a supercell of 48 atoms whose images lie 10.8 Å apart. There, at one mean-value k-point, away from Γ, VASP relaxed 20 defect structures with PBEsol, and then, with r²SCAN, the best at each charge that the defect held. A relaxation stops, often at its first step in the second functional, once it is predicted to gain under 4 meV more in the first or 8 meV in the second, and that gain is counted. One that runs out of steps may have up to 50 meV left. The size correction (after Kumagai and Oba) uses a static permittivity of 9.0 to 9.3 by axis.", "Where Ag has a partly filled d or f shell, its levels are less sure, since r²SCAN misplaces such a shell.", "Only the nearest neighbours are listed, so longer bonds may be left out.", "The remaining notes are on the crystal's structure and ground state.", "r²SCAN puts Cu's and Ag's filled d levels too high, so such a compound's gap is typically 0.6 to 1.1 eV too narrow, and can close."], "caution": "Some of these results are doubtful; see the notes after them.", "structure": {"cell": {"a": 5.813, "c": 11.202}, "sites": [["Ag", "2a", 0, 0, 0], ["Zn", "4d", 0, 0.5, 0.25], ["Al", "2b", 0, 0, 0.5], ["Se", "8i", 0.2328, 0.2328, 0.3714]], "relaxed_in": "r²SCAN", "starting_structure": "a calculated one, made by putting other elements into a structure from the Materials Project or the Crystallography Open Database and relaxing it with the learned potential PET-OMat"}, "values": {"host_band_gap_eV": 2.21, "stable_charges": null, "transition_levels": [{"charges": "0/-1", "above_valence_band_eV": null, "below_conduction_band_eV": null}], "formation_energy_with_fermi_level_at_valence_band_top_eV": {"0": null, "-1": 1.24}, "formation_energy_with_fermi_level_in_mid_gap_eV": 0.13, "growth_for_these_energies": {"favours_the_defect": "most", "chemical_potentials_from_elements_at_0_K_eV": {"Ag": -0.2, "Zn": -1.67}, "in_equilibrium_with": ["the phases into which the crystal would decompose, in its place", "solid ZnSe from the Materials Project", "solid AgAlSe₂ from the Materials Project", "solid AgSe₂ (structure by analogy)", "solid Ag₉AlSe₆ from the Materials Project"]}, "opposite_growth": {"chemical_potentials_from_elements_at_0_K_eV": {"Ag": 0.0, "Zn": -1.02}, "in_equilibrium_with": ["the phases into which the crystal would decompose, in its place", "elemental Ag", "solid AgAlSe₂ from the Materials Project", "solid ZnAl₂Se₄ from the Materials Project"], "adds_to_formation_energy_eV": 0.46}, "unpaired_electrons": {"0": 1, "-1": 0}}, "ground_state": {"method": "r²SCAN", "program": "our DFT code", "energy_above_hull_meV_per_atom": 10, "magnetic_order": "none"}, "notes_on_the_results": {"notes": ["Aligned by the mean electrostatic potential, HSE06's valence-band top lies 0.39 eV below r²SCAN's, and its conduction-band bottom 0.17 eV above r²SCAN's, whose gap is 1.65 eV with the supercell's settings. Unless it is said below, a deep level stays put while those edges move, so its depth changes by that edge's shift.", "It isn't known whether the defect can turn positive.", "At a charge of −1, it has 4 Se at 2.62 Å, where Zn had 4 Se at 2.47 Å. At a charge of 0, with one unpaired electron and 64% of the atoms' spin on two Ag and five Se, it has 4 Se at 2.61 Å, where Zn had 4 Se at 2.47 Å.", "These energies put the crystal 10 meV per atom above its competing phases of other formulas, which is within the functional's error, so it is taken as level with them, which narrows the chemical potentials' range or fixes them.", "The following capture's numbers are only for information, and aren't settled, since the energy of one of its two charges isn't. At a charge of 0 the defect can capture an electron from the conduction-band bottom, which frees 1.48 eV. The atoms then move, by 1.3 amu^½ Å in mass-weighted distance, and give 0.13 eV to phonons, so the emission peaks at 1.36 eV. Of that relaxation, 0.08 eV is the correction for the cell's size, mostly for the ions' polarisation beyond it. The motion and its forces are only those within the cell. They relax too little within the cell for the phonons' energy to be told from noise, but by a classical estimate the band is 0.19 eV wide at half its height at 300 K. As it came, that energy is 34 meV, for a Huang–Rhys factor of 3.8, which is only for information. The two states' parabolas cross 3.6 eV up, which is the classical barrier to capture without light. Any error in HSE06's gap passes into these energies. This isn't the light of a transition within Ag's own d or f shells, which wasn't calculated. With so little relaxation the barrier can't be told from noise either. In our tests in GaN, this method's emission peaks were 0.15 to 0.9 eV too low.", "This method gives each carrier all of its band edge's move from r²SCAN to HSE06, or none of it, though a carrier may really take a part. Carriers that several atoms near the defect share are given none, which may leave the calculated state too low at a charge of +2, +1 and 0. Carriers in a wide orbital are given all of it, which raises the calculated state by 1.5 eV at a charge of +3, 0.8 eV at +2 and 0.4 eV at +1, and may be too much. So the energy at a charge of +3, +2, +1 or 0 turns on that, and isn't settled. That leaves the list of stable charges and the level (0/−1) unsettled.", "These further numbers aren't settled. At a charge of 0 the search for a trapped hole found one that is bound by 0.72 eV, but only 20% of it lies on its leading atom. The distortion that traps the hole costs 0.15 eV, so that its light would peak at 1.35 eV.", "These numbers aren't settled, and are only for information. The charges that came out stable are 0 and −1. With the Fermi level at the valence-band top, the formation energy came out at 2.32 eV at a charge of +3, 1.16 eV at +2, 0.66 eV at +1 and 0.51 eV at 0. Counted from the valence-band top, the runs put the level (0/−1) at 0.73 eV.", "With the Fermi level less than 0.97 eV below the conduction-band bottom its energy is below zero, so it would form until it had pushed the Fermi level back."], "on_the_method": {"known_error": "This sort of defect wasn't checked systematically, but donors' levels deeper than 0.1 eV were 0.4 eV from measured ones on average, and anion vacancies' 0.6 eV; formation energies were 0.5 eV off for Schottky and Frenkel pairs, nearly all in halides, and a like calculation of neutral oxygen vacancies was 0.8 eV off."}}, "run_times": {"this_property": ["Our DFT code, r²SCAN single point (8 atoms, 75 k-points): 8 s on 4 vCPUs (Intel Xeon Platinum 8488C).", "Our DFT code, HSE06 single point with band energies (8 atoms, 75 k-points, bands at 3 k-points): 44 s on 16 vCPUs (Intel Xeon).", "Our DFT code, r²SCAN single point with band energies (8 atoms, 5×5×5 k-mesh, bands at 4 k-points): 10 s on 4 vCPUs (Intel Xeon).", "Our DFT code, r²SCAN DFPT Γ-point phonons, permittivity and Born charges with their ground state (8 atoms, 75 k-points, 7×7×7 k-mesh for the density and further k-points of its own for the field's response): 45 s on 16 vCPUs (AMD EPYC).", "pydefect, finite-size charge corrections, 30 runs: 2 to 3 s each on 4 vCPUs (AMD EPYC), summing to 63 s.", "Its runs, timed or not, include those on the perfect crystal, and any on an element, but not those behind its hull of competing phases."]}}